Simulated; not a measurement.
{"formula": "Ca2Ge3O8", "space_group": "C2/m", "property": "point defect", "of": {"defect": "interstitial H"}, "method": {"name": "DD-RSH-CAM supercell at one k-point, with the atoms held where r²SCAN left them after a search in PBEsol, and corrected for its size", "program": "VASP 6.6.1, with our DFT code for the band gap and the permittivities, and pydefect 0.10.1 for the correction", "known_error": "Hydrogen's levels were 0.13 eV from measured ones on average in eight semiconductors, though in wide gaps it came out deep where a shallow state is also seen."}, "notes": ["Charges from +1 to −1 were calculated, in a supercell of 78 atoms whose images lie 9.8 Å apart. There, at one mean-value k-point, away from Γ, VASP relaxed eleven defect structures with PBEsol, and then, with r²SCAN, the best at each charge that the defect held. A relaxation stops, often at its first step in the second functional, once it is predicted to gain under 4 meV more in the first or 8 meV in the second, and that gain is counted. One that runs out of steps may have up to 50 meV left. The size correction (after Kumagai and Oba) uses a static permittivity of 8.2 to 12.4 by axis.", "VASP then ran DD-RSH-CAM on four of the defect's structures and on the perfect cell, with the atoms held. Those are the states that were stable in r²SCAN or might become so, and the hybrid hasn't tested any other charge. The valence-band top is the perfect cell's highest level, moved by r²SCAN's step from its k-point to the true top, and the gap of 6.9 eV is DD-RSH-CAM's by our DFT code. DD-RSH-CAM's share of exact exchange falls from 100% at short range to 29% at long range, which is the inverse of the crystal's electronic permittivity, and is half way between at 0.3 Å.", "Only its likeliest places were calculated, so a lower one may have been missed. Only the nearest neighbours are listed, so longer bonds may be left out.", "In our tests on nine oxides of Zn, Cd or main-group metals, DD-RSH-CAM's gap was always wider than the measured one, by 0.7 eV on average. So this gap may be too wide, and levels may lie nearer one edge or both than is given.", "The remaining notes are on the crystal's structure and ground state.", "The gap in r²SCAN is typically 20 to 30% too narrow, by our tests."], "values": {"host_band_gap_eV": 6.86, "stable_charges": [1, -1], "transition_levels": [{"charges": "+1/-1", "above_valence_band_eV": 5.61, "below_conduction_band_eV": 1.25}]}, "structure": {"cell": {"a": 11.143, "b": 5.88, "c": 4.92, "beta": 110.17}, "sites": [["Ca", "4i", 0.2771, 0, 0.8354], ["Ge", "2a", 0, 0, 0], ["Ge", "4h", 0, 0.2642, 0.5], ["O", "4i", 0.0972, 0, 0.4031], ["O", "4i", 0.3948, 0, 0.5387], ["O", "8j", 0.0983, 0.2205, 0.8899]], "relaxed_in": "r²SCAN", "starting_structure": "a calculated one from the Open Quantum Materials Database"}, "ground_state": {"method": "r²SCAN", "program": "our DFT code", "energy_above_hull_meV_per_atom": 18, "magnetic_order": "none"}, "notes_on_the_results": {"notes": ["As the Fermi level rises through the gap, the defect's charge goes from +1 to −1. (+1/−1) lies 5.61 eV above the valence-band top and 1.25 eV below the conduction-band bottom. It takes more than one electron at once (negative U), and there the charge 0 lies 0.72 eV higher.", "Counting from the valence-band top, the study from r²SCAN's energies, in HSE06's gap of 5.1 eV, has (+1/−1) at 4.26 eV. That puts (+1/−1) 0.80 eV below HSE06's conduction-band bottom.", "At a charge of +1, it has 1 O at 0.98 Å. At a charge of −1, it has 1 Ge at 1.56 Å and 1 Ca at 2.26 Å, and one O atom has moved 0.8 Å away from it."]}, "run_times": {"this_property": ["Our DFT code, r²SCAN DFPT permittivity and Born charges with their ground state (13 atoms, 60 k-points, further k-points of its own for the field's response): 11 s on 16 vCPUs (AMD EPYC).", "Our DFT code, RPA@r²SCAN dielectric matrix at one q-point with its ground state (13 atoms, 4 k-points, 631 empty bands, 150 eV screening cutoff): 8 s on 16 vCPUs (AMD EPYC).", "Our DFT code, DD-RSH-CAM single point (13 atoms, 32 k-points): 1.7 min on 16 vCPUs (AMD EPYC 7R43).", "Our DFT code, DD-RSH-CAM's screened stand-in single point with band energies (13 atoms, 32 k-points, bands at 4 k-points): 63 s on 16 vCPUs (AMD EPYC).", "Our DFT code, r²SCAN single point (13 atoms, 60 k-points): 5 s on 4 vCPUs (Intel Xeon).", "Our DFT code, HSE06 single point with band energies (13 atoms, 32 k-points, bands at 4 k-points): 42 s on 16 vCPUs (AMD EPYC).", "Our DFT code, r²SCAN single point with band energies (13 atoms, 135 k-points, bands at 4 k-points): 11 s on 4 vCPUs (AMD EPYC).", "Our DFT code, r²SCAN DFPT Γ-point phonons, permittivity and Born charges with their ground state (13 atoms, 60 k-points, further k-points of its own for the field's response): 46 s on 4 vCPUs (Intel Xeon 6975P-C).", "pydefect, finite-size charge corrections, 16 runs: 2 to 3 s each on 4 vCPUs (AMD EPYC), summing to 41 s.", "Its runs, timed or not, include those on the perfect crystal, and the semilocal search for the defect's structures."]}}